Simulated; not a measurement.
{"material": "amorphous C₇₃Si₂₇ at 2.755 g/cm³", "family": "covalent amorphous films", "design": {"base": "C", "second": "Si", "second_percent": 27, "third": null, "third_percent": 0, "fourth": null, "fourth_percent": 0, "packing": 97}, "nominal_atomic_percent": {"C": 73.0, "Si": 27.0}, "method": "One cell of this glass, which learned potentials quenched from the melt and DFT then relaxed. One cell's values scatter about the glass's. Springs hindered gas molecules from forming while it was hot, and where there is Si they also hinder any O from bonding to C or H. The density is an input. So fast a quench leaves far more dangling bonds than a real film has, and the composition may really crystallise or unmix. VASP then calculated the cells in r²SCAN+rVV10 at one k-point, without spin. A cell counts as relaxed if no force is over 0.15 eV/Å. A learned potential proposes how the ions follow a strain or a field, and directions in which it slides are pinned. That can leave one cell's modulus a fifth too high. The moduli are Voigt's averages, an upper bound. Neighbours are counted within 0.4 Å of the sum of their covalent radii but not across four-membered rings, and their means are over the atoms other than hydrogen. The mean bond length averages each kind of bond's median, and leaves out bonds to hydrogen. The formation energy is from the elements' crystals and molecules, whose runs had their own cutoff and k-meshes, with no correction. The electrons' responses are plain r²SCAN's. The spectrum is of independent electrons on a finer mesh, with the empty bands raised by HSE06's shift. The index is at 633 nm, from ε∞ in a finite field, with that spectrum's dispersion. A defect's absorption can pull a cell's index below √ε∞.", "check_against_measurements": {"summary": "Against measurements on deposited films, at their measured densities, this method's mean error, and its root-mean-square error in a change, were: Young's modulus 15% high and 31% (9 cases, and 4 with no value); index 31% high and 76% (10 cases, and 7 with no value); dielectric constant κ 4% low and 23% (13 cases, and 1 with no value). Over amorphous materials of all sorts, they were 1% high and 2% for 50 bond lengths, and 1% high and 13% for 53 coordination numbers. The index did no better than predicting no change. No formation energy or thermal conductivity was compared.", "properties": {"Young's modulus": {"bar": "missed, with an error in a change of 31%, against a bar of 22% and 143% for predicting no change", "least_change_taken_as_resolved": "37%"}, "dielectric constant κ": {"bar": "missed, with an error in a change of 23%, against a bar of 15% and 40% for predicting no change", "least_change_taken_as_resolved": "27%"}, "mean bond length": {"bar": "missed, with an error in a change of 2.7% among films, against a bar of 2% and 22% for predicting no change", "least_change_taken_as_resolved": "4%"}, "mean coordination number": {"bar": "missed, with an error in a change of 13% (15% among films), against a bar of 10% and 69% for predicting no change", "least_change_taken_as_resolved": "17%"}}, "failed": {"refractive index": "an error in a change of 76%, against a bar of 3.5% and 18% for predicting no change"}}, "atoms_in_the_cell": {"C": 73, "Si": 27}, "density_g_per_cm3": 2.755, "youngs_modulus_gpa": 270.862, "mean_coordination": 3.6, "mean_bond_length_angstrom": 1.738, "formation_energy_ev_per_atom": 0.531, "pressure_gpa": -1.172, "bulk_modulus_gpa": 174.376, "shear_modulus_gpa": 109.121, "failures": [], "structure_from_the_learned_potential": {"cubic_cell_side_angstrom": 9.952, "positions_angstrom": {"C": [[7.688, 5.39, 3.785], [0.384, 0.136, 5.337], [7.581, 1.904, 7.68], [8.738, 4.744, 1.208], [9.601, 1.181, 1.36], [0.511, 0.36, 0.637], [0.98, 7.863, 3.306], [7.466, 7.754, 3.054], [2.85, 9.856, 5.097], [8.462, 6.117, 1.508], [4.847, 0.634, 6.439], [1.456, 9.285, 5.162], [5.79, 0.347, 7.538], [4.885, 5.005, 3.855], [5.501, 0.25, 8.851], [8.136, 8.397, 0.662], [6.488, 9.124, 5.148], [9.386, 9.711, 7.501], [4.827, 6.027, 1.498], [8.431, 7.061, 0.418], [8.085, 4.265, 9.951], [1.229, 6.654, 2.647], [0.846, 9.074, 1.261], [6.034, 3.272, 1.48], [9.135, 2.486, 1.073], [3.964, 8.749, 5.008], [1.368, 2.366, 7.014], [1.812, 8.135, 0.674], [3.703, 3.218, 6.317], [7.222, 0.432, 7.206], [0.496, 8.956, 2.604], [6.604, 3.007, 7.488], [2.12, 5.597, 4.67], [7.612, 0.06, 5.75], [8.991, 7.96, 6.08], [7.891, 6.458, 2.767], [8.308, 2.787, 9.847], [6.498, 9.87, 9.8], [6.303, 5.188, 8.706], [9.823, 7.189, 5.375], [2.346, 6.884, 5.109], [4.532, 3.4, 9.078], [4.918, 1.896, 3.8], [1.019, 5.462, 3.61], [8.599, 6.494, 8.967], [1.584, 6.759, 1.276], [9.211, 4.145, 5.99], [3.27, 0.68, 6.543], [1.331, 0.852, 9.454], [5.037, 7.195, 0.749], [5.201, 9.48, 5.492], [9.34, 3.624, 1.868], [6.131, 2.45, 4.452], [6.531, 7.94, 4.208], [2.797, 2.103, 6.772], [6.866, 3.326, 0.186], [1.176, 7.844, 4.795], [9.125, 9.468, 6.046], [7.725, 9.334, 9.519], [9.018, 2.801, 5.358], [8.587, 2.079, 8.603], [7.795, 5.2, 8.831], [8.098, 9.392, 8.099], [3.864, 2.074, 9.264], [3.193, 1.09, 1.884], [1.911, 2.717, 4.105], [1.51, 5.685, 0.338], [4.145, 0.593, 9.266], [4.809, 8.423, 1.589], [3.531, 7.449, 5.729], [4.642, 6.1, 2.92], [7.736, 8.841, 2.067], [6.007, 3.667, 8.835]], "Si": [[3.416, 4.456, 7.701], [0.224, 1.308, 8.111], [6.363, 6.0, 5.009], [9.021, 0.234, 2.83], [2.381, 2.048, 0.412], [7.564, 4.608, 6.982], [3.144, 1.348, 3.739], [0.66, 1.991, 5.317], [5.066, 1.708, 2.041], [7.806, 7.592, 7.592], [3.808, 6.788, 7.434], [7.849, 1.597, 4.607], [6.142, 9.711, 1.597], [6.398, 3.977, 3.307], [4.727, 7.869, 3.412], [0.99, 3.762, 2.87], [5.639, 6.905, 8.829], [3.249, 4.1, 4.695], [1.985, 7.744, 8.684], [3.426, 9.464, 0.956], [9.365, 5.497, 4.696], [2.211, 4.166, 1.042], [0.887, 4.205, 7.212], [0.497, 5.936, 8.744], [4.513, 4.29, 0.883], [2.642, 9.888, 8.246], [5.399, 2.489, 6.154]]}}, "structure_relaxed_by_dft": {"cubic_cell_side_angstrom": 9.952, "positions_angstrom": {"C": [[7.728, 5.38, 3.789], [0.371, 0.095, 5.32], [7.587, 1.891, 7.686], [8.704, 4.758, 1.207], [9.631, 1.193, 1.392], [0.53, 0.377, 0.648], [1.013, 7.845, 3.3], [7.488, 7.751, 3.073], [2.842, 9.827, 5.097], [8.436, 6.113, 1.499], [4.863, 0.61, 6.451], [1.454, 9.246, 5.162], [5.815, 0.35, 7.56], [4.983, 5.054, 3.852], [5.548, 0.293, 8.876], [8.128, 8.405, 0.677], [6.487, 9.126, 5.139], [9.421, 9.661, 7.507], [4.833, 6.022, 1.482], [8.403, 7.065, 0.409], [8.08, 4.261, 9.927], [1.291, 6.637, 2.641], [0.877, 9.081, 1.262], [6.011, 3.27, 1.461], [9.107, 2.492, 1.098], [3.962, 8.747, 5.001], [1.355, 2.355, 7.031], [1.806, 8.137, 0.648], [3.7, 3.211, 6.332], [7.255, 0.443, 7.219], [0.517, 8.94, 2.605], [6.595, 2.985, 7.502], [2.133, 5.524, 4.7], [7.633, 0.061, 5.752], [8.981, 7.931, 6.077], [7.919, 6.477, 2.782], [8.319, 2.804, 9.839], [6.541, 9.948, 9.847], [6.304, 5.194, 8.648], [9.833, 7.149, 5.396], [2.355, 6.833, 5.113], [4.504, 3.428, 9.061], [4.8, 2.079, 3.814], [1.041, 5.44, 3.624], [8.614, 6.507, 8.962], [1.605, 6.745, 1.255], [9.204, 4.113, 5.985], [3.283, 0.669, 6.545], [1.354, 0.866, 9.46], [5.037, 7.2, 0.76], [5.211, 9.484, 5.478], [9.284, 3.626, 1.901], [6.109, 2.489, 4.441], [6.528, 7.912, 4.225], [2.808, 2.078, 6.771], [6.856, 3.333, 0.169], [1.188, 7.799, 4.797], [9.113, 9.432, 6.03], [7.754, 9.375, 9.55], [9.006, 2.801, 5.354], [8.585, 2.057, 8.615], [7.818, 5.199, 8.79], [8.101, 9.393, 8.12], [3.858, 2.078, 9.248], [3.206, 1.109, 1.869], [1.832, 2.66, 4.101], [1.51, 5.666, 0.33], [4.176, 0.592, 9.285], [4.81, 8.432, 1.587], [3.532, 7.428, 5.72], [4.671, 6.101, 2.916], [7.745, 8.849, 2.089], [6.0, 3.664, 8.818]], "Si": [[3.38, 4.466, 7.693], [0.226, 1.3, 8.133], [6.4, 6.022, 5.001], [9.046, 0.218, 2.859], [2.394, 2.07, 0.404], [7.487, 4.631, 6.975], [3.089, 1.335, 3.734], [0.66, 1.952, 5.351], [5.05, 1.737, 2.062], [7.795, 7.588, 7.618], [3.762, 6.794, 7.43], [7.806, 1.594, 4.594], [6.152, 9.732, 1.64], [6.422, 3.987, 3.273], [4.739, 7.89, 3.414], [0.955, 3.735, 2.873], [5.608, 6.898, 8.802], [3.268, 3.986, 4.654], [1.835, 7.879, 8.612], [3.461, 9.49, 0.929], [9.385, 5.477, 4.691], [2.199, 4.161, 1.07], [0.871, 4.21, 7.185], [0.513, 5.965, 8.738], [4.514, 4.304, 0.858], [2.687, 0.003, 8.261], [5.396, 2.485, 6.16]]}}, "run_times": ["melt and quenches on learned NEPs in LAMMPS, and an anneal on PET-MAD-S 1.6, 6 runs (100 atoms): 2,692 to 4,969 s each on 4 vCPUs (AMD EPYC, Intel Xeon).", "r²SCAN+rVV10 relaxation in VASP, 6 runs (100 atoms): 369 to 611 s each on 16 vCPUs (AMD EPYC, Intel Xeon).", "r²SCAN response to a field in VASP, with no result, 3 runs: 48 to 60 s each on 16 vCPUs (AMD EPYC).", "r²SCAN+rVV10 elastic constants in VASP, 6 runs (100 atoms): 459 to 1,256 s each on 16 vCPUs (AMD EPYC, Intel Xeon).", "HSE06 levels in VASP, 4 runs (100 atoms): 67 to 98 s each on 16 vCPUs (AMD EPYC, Intel Xeon).", "r²SCAN optical spectrum in VASP, 4 runs (100 atoms): 352 to 501 s each on 16 vCPUs (AMD EPYC).", "r²SCAN response to a field in VASP (100 atoms): 1,459 s on 16 vCPUs (AMD EPYC).", "r²SCAN+rVV10 force constants in VASP (100 atoms): 654 s on 16 vCPUs (AMD EPYC)."]}